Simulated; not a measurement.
{"formula": "SrFeC", "space_group": "P4/nmm", "property": "relaxed structure and formation energy", "method": {"name": "r²SCAN+rVV10", "program": "dft", "known_error": "On layered crystals in our tests, it missed measured formation enthalpies by 0.08 eV per atom and volumes by 1.9% on average. Its competing phases and elements may have used any of our builds. Put on one zero, their energies agreed within 0.13 meV per atom in nine of ten, but about one magnetic run in fifty ended in another state."}, "notes": ["A learned potential took the relaxation's first steps, and DFT finished it. No distortion of lower symmetry was looked for, except any that an order of spins or orbitals brings, so the crystal may be unstable against one.", "The hull is built from a list of measured and predicted phases of these elements, in the same method. Most of those were relaxed by a learned potential and then loosely by DFT, which in a few left the potential's cell as it was.", "In our tests the cohesive energies of 22 transition metals missed by 0.4 eV per atom on average, and a compound carries its elements' errors in proportion.", "Our list of phases has no other structure of this formula, so none was compared.", "r²SCAN puts the magnetic metals Cr, Fe and Co too low in energy beside many of their compounds, so one that has been made can seem unstable, most of all where that element is among its competing phases. In our tests, the formation energies of CoSb, Co₂P, Zr₂Co, HfCo₂, FeGe, FeSi and Cr₃Si lay about 0.1 to 0.2 eV per atom above measured ones, but those of Pt's alloys with Cr or Fe (CrPt₃, FePt, FePt₃ and Fe₃Pt) lay about as far below.", "r²SCAN+rVV10 can give a metal moments that are too large, or that the real one lacks, and can choose the wrong order."], "caution": "Some of these results are doubtful; see the notes after them.", "values": {"formation_energy_eV_per_atom": 0.06, "energy_above_hull_meV_per_atom": 168, "cohesive_energy_eV_per_atom": 4.8, "band_gap_eV": 0.0, "states_at_fermi_level_per_eV_per_atom": 0.25, "unenhanced_sommerfeld_coefficient_mJ_per_K2_per_mol_of_atoms": 0.6, "density_g_per_cm3": 4.75, "volume_Å3_per_atom": 18.1, "magnetic_order": "antiferromagnetic", "kind_of_order_is_decided_in_this_method": true, "net_moment_μB_per_formula_unit": 0.0, "dimensions_of_bonding": 2, "is_polar": false, "nearest_neighbours_Å": {"Fe–C": 1.95, "Sr–C": 3.02}, "neighbours": {"Sr": "4 C at 3.02 Å and 4 Fe at 3.08 Å [1 more C at 3.36 Å]", "Fe": "4 C at 1.95 Å, 4 Fe at 2.49 Å and 4 Sr at 3.08 Å", "C": "4 Fe at 1.95 Å and 4 Sr at 3.02 Å [CFe₄Sr₄ square antiprism]"}, "shortest_distances_of_other_pairs_Å": {"Sr–Sr": 3.53}, "lowest_mixture_of_other_formulas": [{"formula": "Sr2C3", "space_group": "C2/m", "share_of_atoms": 0.556, "formation_energy_eV_per_atom": -0.194, "structure_is_from": "our own calculations"}, {"formula": "Fe", "share_of_atoms": 0.333}, {"formula": "Sr", "share_of_atoms": 0.111}], "energy_above_that_mixture_meV_per_atom": 168}, "structure": {"origin_choice": 2, "cell": {"a": 3.528, "c": 8.724}, "sites": [["Sr", "2c", 0.25, 0.25, 0.29], ["Fe", "2a", 0.75, 0.25, 0], ["C", "2c", 0.25, 0.25, 0.9048]], "relaxed_in": "r²SCAN+rVV10", "before_relaxation": {"source": "a calculated one from the Open Quantum Materials Database", "space_group": "P4/nmm", "origin_choice": 2, "cell": {"a": 3.528, "c": 8.739}, "sites": [["Sr", "2c", 0.25, 0.25, 0.2891], ["Fe", "2a", 0.75, 0.25, 0], ["C", "2c", 0.25, 0.25, 0.9082]]}}, "notes_on_the_results": {"notes": ["The states at the Fermi level are averaged over about 0.1 eV. Its bands overlap so little that this average may be what gives it most of them, so they and the Sommerfeld coefficient are only rough.", "Through its 4 C, Sr shares edges with 4 Sr and 4 Fe, and corners with 4 Sr (Sr–C–Sr 111°) and 8 Fe. Through its 4 C, Fe shares edges with 4 Sr and 4 Fe, and corners with 8 Sr and 4 Fe (Fe–C–Fe 130°).", "The strongest bonds, judged by their lengths, form layers, and the shortest contact between those is Sr–Sr at 4.43 Å.", "The formation energy is relative to fcc Sr (ferromagnetic in r²SCAN+rVV10, unlike the real metal; the moments lower that metal by about 8 meV per Sr atom), ferromagnetic bcc Fe and graphite.", "The relaxed crystal is itself among the listed phases, one from OQMD.", "It has no gap, as the valence and conduction bands overlap, by at least 0.16 eV.", "The Sr–Sr contact of 4.43 Å isn't counted as a bond, but is at most 5% longer than the bonds in Sr metal, so the crystal's bonding may well be three-dimensional after all."]}, "run_times": {"relaxation_and_ground_state": ["The learned potential PET-OMat, first guess at the structure, which DFT may not use (6 atoms): 9 s on 4 vCPUs (AMD EPYC).", "r²SCAN+rVV10 single point, 11 runs (6 atoms): from 8 s (384 k-points, light settings) to 18 s (384 k-points, spin-polarised, light settings) on 4 vCPUs (AMD EPYC), summing to 2.2 min.", "r²SCAN+rVV10 single point, 12 runs (spin-polarised, light settings): from 8 s (12 atoms, 256 k-points) to 28 s (24 atoms, 128 k-points) on 16 vCPUs (AMD EPYC), summing to 2.5 min.", "r²SCAN+rVV10 relaxation (6 atoms, 384 k-points, 7 steps): 18 s on 4 vCPUs (AMD EPYC).", "r²SCAN+rVV10 relaxation, 9 runs: from 9 s (6 atoms, 784 k-points, 5 steps) to 20 s (6 atoms, 784 k-points, spin-polarised, 5 steps) on 16 vCPUs (AMD EPYC), summing to 2.5 min.", "r²SCAN+rVV10 single point with band energies, 2 runs (6 atoms, 784 k-points, spin-polarised): 16 s (bands at 205 k-points) and 22 s (bands at 612 k-points) on 16 vCPUs (AMD EPYC).", "r²SCAN+rVV10 single point with band energies (6 atoms, 784 k-points, bands at 19 k-points, spin-polarised): 38 s on 4 vCPUs (AMD EPYC).", "Together these used 1.7 vCPU-hours."]}}